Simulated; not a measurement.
{"series": "XPS lines: B in place of the X (X is the site's own atom), at the dangling bond that H127 leaves in a stack of SiO₂ on Si(110), and in stacks of the same bonding, by the channel's share of Ge", "what_changes": "the channel's share of Ge. The atom with the hole differs too, as each member says", "about": "These values are gathered from the members' own records, and the series may have further members that aren't given here. A pair of members is compared in the methods that have both. The methods disagree on it if two put it in opposite orders, each by more than any stated margin, and it's otherwise too close to tell if one is within that margin. Signs are counted likewise. A percentage is null where the mean size is within the margin. Agreement between methods doesn't show that they're right.", "quantities": [{"quantity": "the change that the defect makes in an atom's O 1s binding energy, in eV, with the defect in charge 0", "methods_and_checks": [{"for": ["0%: a dangling bond on Si, backed by three O, with B in place of the Si (built at H127 and Si126), 4.1 Å into the amorphous SiO₂ from interface 2: O204, bonded to the added B, with bonds to one B and one Si", "0%: a dangling bond on Si, backed by three O, with B in place of the Si (built at H127 and Si126), 4.1 Å into the amorphous SiO₂ from interface 2: O208, bonded to the added B, with bonds to one B and one Si"], "about": "XPS binding energies by ΔSCF in VASP 6.6.1, with plane waves to 420 eV and PAW potentials, in the screened hybrid HSE06, the meta-GGA r²SCAN and the GGA PBEsol, each self-consistent. A binding energy is the total energy with one core electron taken from one atom, less the ground state's, with the atoms held. The valence electrons relax about the hole. The hole is spherical and has no spin, and the other core electrons are frozen, so there are no multiplets, spin–orbit splittings, satellites or widths. The structures were relaxed beforehand in our DFT code's HSE06. The runs have the one k-point (¼, ¼, ¼). The electron leaves the cell, and the hole's periodic images are removed by this study's own solution of Komsa and Pasquarello's model, with the layers' calculated optical permittivities. That leaves a lone hole at its nearest interface, with the thick layer on each side going on for ever, and with any layer of under 8.5 Å between them as it is. No layer has free carriers. The defect has the lowest form that a search found near its site, from starts that were built by rule or proposed by learned potentials. It's named as it was built, and its bonds show what it became. Only a few of the added and near atoms have a hole. Most near ones were picked for a bond to an added atom or for the largest change of their potential in our DFT code, so they aren't typical. Each charge has the spin that a search for lower electronic states found in our DFT code, and keeps it with the hole. Of the charges that stayed at the defect, those given are up to three that HSE06 has lowest as the Fermi level crosses the gap of Si, with the one at its top, and the neutral one of a bare O vacancy. None under −4 was tried, and those over +4 only for some impurities and added protons. The defect's own images are removed by that model too, with static permittivities, and its cell is lined up with the clean stack at the far atoms. Each binding energy is calculated as a difference from the same line in a gas, and put on an absolute scale by the measured O 1s at 539.9 eV in H₂O (as given in Huang, J. Chem. Theory Comput., 20, 7990, 2024). A shift uses no measured value. The valence edge of Si is its bulk's, at the layer's middle in the clean stack, in each functional's own bands, and a crystal's includes spin–orbit coupling. Its distance from this cell's last filled level is our DFT code's, with r²SCAN's for PBEsol. A measurement from the Fermi level is higher by that level's height over the edge. Against measurements, this study's HSE06 values (r²SCAN's at metals) were off on average by 0.32 eV (28.4%) in 55 shifts of atoms at interfaces or defects (with the right sign in 50 of the 51 of 0.3 eV or more), 0.33 eV (12.1%) in 16 shifts between layers (with the right sign in 16 of the 16 of 0.3 eV or more) and 0.42 eV (42% of a typical shift of 1 eV) in 38 lines counted from another element's or from a metal's Fermi level. Our marks are 25% with nine right signs in ten for each of the first two groups, and 0.5 eV for the third. By those, the first misses. Without GeO₂'s values, whose miss led us to change Ge's PAW file, the first group was 0.29 eV (26.6%) off, and the first misses. 49 more measured values have no calculated one. A measured peak's assignment to a bonding is itself often inferred, and some were measured on another shell, as Ga's and Ge's 3d. Of the shifts in the first two groups, O's 12 were 0.50 eV (32.1%) off. As a test of the frozen core, HSE06's shifts between gas molecules were set against all-electron ΔSCF in PySCF: O 1s was, on average over 15 shifts, 0.02 eV (1%) off. Each value is one atom's, in one small model, and atoms of one bonding differ by a few tenths of an eV in a glass. The core is frozen but for the hole."}, {"for": ["25%: a dangling bond on Si, backed by three O, with B in place of the Si (built at H127 and Si126), 4.1 Å into the amorphous SiO₂ from interface 2: O204, bonded to the added B, with bonds to one B and one Si", "25%: a dangling bond on Si, backed by three O, with B in place of the Si (built at H127 and Si126), 4.1 Å into the amorphous SiO₂ from interface 2: O208, bonded to the added B, with bonds to one B and one Si"], "about": "XPS binding energies by ΔSCF in VASP 6.6.1, with plane waves to 420 eV and PAW potentials, in the screened hybrid HSE06, the meta-GGA r²SCAN and the GGA PBEsol, each self-consistent. A binding energy is the total energy with one core electron taken from one atom, less the ground state's, with the atoms held. The valence electrons relax about the hole. The hole is spherical and has no spin, and the other core electrons are frozen, so there are no multiplets, spin–orbit splittings, satellites or widths. The structures were relaxed beforehand in our DFT code's HSE06. The runs have the one k-point (¼, ¼, ¼). The electron leaves the cell, and the hole's periodic images are removed by this study's own solution of Komsa and Pasquarello's model, with the layers' calculated optical permittivities. That leaves a lone hole at its nearest interface, with the thick layer on each side going on for ever, and with any layer of under 8.5 Å between them as it is. No layer has free carriers. The defect has the lowest form that a search found near its site, from starts that were built by rule or proposed by learned potentials. It's named as it was built, and its bonds show what it became. Only a few of the added and near atoms have a hole. Most near ones were picked for a bond to an added atom or for the largest change of their potential in our DFT code, so they aren't typical. Each charge has the spin that a search for lower electronic states found in our DFT code, and keeps it with the hole. Of the charges that stayed at the defect, those given are up to three that HSE06 has lowest as the Fermi level crosses the gap of Si₀.₇₅Ge₀.₂₅, with the one at its top, and the neutral one of a bare O vacancy. None under −4 was tried, and those over +4 only for some impurities and added protons. The defect's own images are removed by that model too, with static permittivities, and its cell is lined up with the clean stack at the far atoms. Each binding energy is calculated as a difference from the same line in a gas, and put on an absolute scale by the measured O 1s at 539.9 eV in H₂O (as given in Huang, J. Chem. Theory Comput., 20, 7990, 2024). A shift uses no measured value. The valence edge of Si₀.₇₅Ge₀.₂₅ is its bulk's, at the layer's middle in the clean stack, in each functional's own bands, and a crystal's includes spin–orbit coupling. Its distance from this cell's last filled level is our DFT code's, with r²SCAN's for PBEsol. A measurement from the Fermi level is higher by that level's height over the edge. Against measurements, this study's HSE06 values (r²SCAN's at metals) were off on average by 0.32 eV (28.4%) in 55 shifts of atoms at interfaces or defects (with the right sign in 50 of the 51 of 0.3 eV or more), 0.33 eV (12.1%) in 16 shifts between layers (with the right sign in 16 of the 16 of 0.3 eV or more) and 0.42 eV (42% of a typical shift of 1 eV) in 38 lines counted from another element's or from a metal's Fermi level. Our marks are 25% with nine right signs in ten for each of the first two groups, and 0.5 eV for the third. By those, the first misses. Without GeO₂'s values, whose miss led us to change Ge's PAW file, the first group was 0.29 eV (26.6%) off, and the first misses. 49 more measured values have no calculated one. A measured peak's assignment to a bonding is itself often inferred, and some were measured on another shell, as Ga's and Ge's 3d. Of the shifts in the first two groups, O's 12 were 0.50 eV (32.1%) off. As a test of the frozen core, HSE06's shifts between gas molecules were set against all-electron ΔSCF in PySCF: O 1s was, on average over 15 shifts, 0.02 eV (1%) off. Each value is one atom's, in one small model, and atoms of one bonding differ by a few tenths of an eV in a glass. The core is frozen but for the hole."}], "members": [{"member": "0%: a dangling bond on Si, backed by three O, with B in place of the Si (built at H127 and Si126), 4.1 Å into the amorphous SiO₂ from interface 2: O204, bonded to the added B, with bonds to one B and one Si", "HSE06": 0.3, "r²SCAN": 0.29, "PBEsol": 0.3}, {"member": "0%: a dangling bond on Si, backed by three O, with B in place of the Si (built at H127 and Si126), 4.1 Å into the amorphous SiO₂ from interface 2: O208, bonded to the added B, with bonds to one B and one Si", "HSE06": 0.26, "r²SCAN": 0.24, "PBEsol": 0.24}, {"member": "25%: a dangling bond on Si, backed by three O, with B in place of the Si (built at H127 and Si126), 4.1 Å into the amorphous SiO₂ from interface 2: O204, bonded to the added B, with bonds to one B and one Si", "HSE06": 0.3, "r²SCAN": 0.29, "PBEsol": 0.29}, {"member": "25%: a dangling bond on Si, backed by three O, with B in place of the Si (built at H127 and Si126), 4.1 Å into the amorphous SiO₂ from interface 2: O208, bonded to the added B, with bonds to one B and one Si", "HSE06": 0.26, "r²SCAN": 0.24, "PBEsol": 0.24}], "agreement": {"margin": 0.1, "all methods": {"on_each_member's_sign": {"agree": 4, "disagree": 0}, "on_each_pair's_order": {"agree": 0, "disagree": 0, "too_close_to_tell": 6}}, "r²SCAN against HSE06": {"on_each_member's_sign": {"agree": 4, "disagree": 0}, "on_each_pair's_order": {"agree": 0, "disagree": 0, "too_close_to_tell": 6}, "mean_difference": -0.015, "mean_absolute_difference_as_percent_of_the_mean_size": 5.4, "mean_absolute_difference_in_changes_between_members_as_percent_of_their_mean_size": null}, "PBEsol against HSE06": {"on_each_member's_sign": {"agree": 4, "disagree": 0}, "on_each_pair's_order": {"agree": 0, "disagree": 0, "too_close_to_tell": 6}, "mean_difference": -0.0125, "mean_absolute_difference_as_percent_of_the_mean_size": 4.5, "mean_absolute_difference_in_changes_between_members_as_percent_of_their_mean_size": null}}}]}